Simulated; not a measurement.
{"material": "amorphous Sn₅₈Al₂₃In₁₉ oxide", "nominal_atomic_percent": {"Al": 8.24, "In": 6.81, "O": 64.16, "Sn": 20.79}, "how_its_cells_were_made": "The learned potential PET-MAD-S 1.6 cooled 6 melts of about 101 atoms (starting temperature 3500 to 3600 K) at 76 to 80 K/ps, with its pressure corrected to DFT's, to 45% of their starting temperature, and then to 300 K in a few ps. VASP, in r²SCAN+rVV10 without spin, then relaxed each glass's atoms and volume at 0 K. Springs kept the hot anions from pairing. So fast a quench leaves more disorder than a real glass has, and the composition may really crystallise or unmix.", "cell": "Number 1 of 6. One cell's values scatter about the glass's.", "atoms_in_the_cell": {"Al": 9, "In": 7, "O": 66, "Sn": 21}, "structure": {"method": "A learned potential's quench, last relaxed in r²SCAN+rVV10 by our DFT code.", "cubic_cell_side_angstrom": 10.804, "positions_angstrom": {"Al": [[4.08, 7.66, 2.2], [0.68, 3.33, 1.43], [7.99, 0.86, 3.45], [2.02, 0.65, 3.04], [9.17, 4.21, 9.96], [10.66, 9.87, 4.3], [1.68, 1.28, 9.56], [6.63, 6.88, 5.83], [7.7, 6.25, 8.78]], "In": [[9.47, 0.57, 6.33], [1.37, 5.88, 3.61], [7.58, 1.21, 8.86], [3.65, 4.63, 1.48], [2.51, 0.51, 6.49], [9.69, 8.98, 9.22], [0.63, 2.58, 4.65]], "O": [[4.43, 4.35, 7.55], [2.04, 9.6, 0.17], [8.22, 4.59, 8.27], [7.54, 2.26, 6.93], [5.58, 8.68, 6.09], [3.0, 7.05, 10.27], [2.14, 5.54, 8.4], [2.42, 6.34, 5.44], [6.01, 6.18, 9.8], [5.12, 2.98, 5.06], [3.53, 0.36, 2.27], [1.29, 9.9, 3.2], [2.68, 9.22, 6.58], [9.0, 2.44, 9.77], [1.99, 3.66, 5.93], [10.21, 9.97, 0.26], [9.87, 3.9, 0.9], [7.26, 10.07, 2.72], [8.09, 5.85, 5.77], [10.8, 7.13, 0.7], [8.55, 3.18, 4.49], [9.13, 7.31, 8.11], [0.74, 7.92, 8.92], [7.84, 0.47, 0.11], [6.68, 7.12, 7.58], [6.38, 10.74, 7.69], [4.5, 2.79, 1.72], [8.01, 5.65, 2.66], [4.88, 8.81, 1.13], [4.81, 0.23, 4.81], [3.3, 1.34, 10.22], [10.3, 2.68, 6.63], [9.26, 10.79, 8.27], [2.69, 1.57, 4.41], [6.48, 1.73, 2.89], [0.95, 1.92, 2.52], [5.02, 6.16, 1.81], [0.68, 1.91, 0.05], [3.1, 4.55, 3.54], [0.7, 0.47, 5.52], [4.46, 8.37, 3.8], [8.89, 1.79, 2.14], [7.32, 0.28, 5.12], [5.6, 0.32, 0.54], [4.19, 1.49, 7.28], [7.24, 8.86, 9.7], [1.63, 10.71, 8.46], [1.67, 4.7, 0.91], [5.08, 6.12, 5.42], [2.01, 2.62, 8.45], [4.02, 4.25, 10.21], [4.06, 7.52, 7.83], [5.99, 2.41, 9.64], [10.09, 8.97, 5.76], [9.95, 8.94, 2.81], [7.17, 3.88, 1.16], [7.54, 7.77, 1.43], [8.42, 5.81, 10.4], [0.12, 4.15, 3.22], [2.3, 7.39, 2.34], [10.29, 6.71, 4.2], [7.38, 7.93, 4.51], [4.26, 9.63, 9.29], [10.49, 5.2, 6.48], [9.55, 0.45, 4.2], [10.77, 4.69, 9.34]], "Sn": [[5.83, 8.87, 8.2], [3.81, 10.43, 0.4], [8.73, 7.44, 3.08], [3.75, 7.77, 5.69], [9.68, 1.14, 0.4], [9.8, 7.05, 6.21], [4.11, 2.73, 8.89], [4.52, 1.82, 3.48], [0.96, 4.12, 7.62], [6.24, 2.17, 0.86], [2.48, 8.82, 8.73], [8.84, 3.84, 2.63], [6.11, 9.54, 4.31], [5.91, 1.32, 6.21], [6.84, 5.91, 0.86], [0.76, 8.77, 1.5], [6.85, 9.54, 0.77], [3.79, 4.53, 5.51], [8.66, 3.96, 6.4], [1.14, 6.15, 10.16], [4.13, 5.85, 9.0]]}}, "density": {"method": "The volume that VASP's r²SCAN+rVV10 gave after the learned potential's quench.", "known_error": "It was 4% from the measured density (root mean square) in 45 oxide glasses and dense films.", "g_per_cm3": 6.05}, "thermal_conductivity": {"method": "Calculated by the harmonic theory of Allen and Feldman, in r²SCAN+rVV10 without spin, by our plane-wave PAW DFT code. That relaxed the cell's atoms again at its volume, to 0.003 eV/Å, and found its force constants by perturbation theory, at 500 eV and Γ. They were interpolated to 4×4×4 wavevectors, with the long-ranged forces of the Born charges. A mode's diffusivity sums its couplings to the others by the heat flux, and we gave that sum's delta function a Gaussian's standard deviation of 1.1 meV, which is four spacings of the lower half of the modes. The modes have Bose–Einstein statistics, and the structure is frozen at every temperature. Anharmonicity, the long free paths of sound waves, any electrons' heat and a film's interfaces are left out.", "known_error": "It usually reads low, and it failed its check on films. For about 55 bulk oxide glasses at room temperature, it gave a median 0.8 of the measured value, and 0.65 to 1.1 for eight in ten. About a quarter of those were measured as diffusivities, which we multiplied by our own heat capacities. For 19 oxide and nitride films the median was 0.8 too, but that range was 0.5 to 1.6, and it predicted the changes between one laboratory's films no better than assuming none. In–Zn and In–Ga–Zn oxides read 0.45 to 0.75, and no oxide of Hf or Zr could be checked. Other temperatures are nearly unchecked, and the cold values can be much lower still, as Si₃N₄'s was at 100 K.", "at_300_k_w_per_m_k": 0.847, "along_x_y_and_z_at_300_k_w_per_m_k": [0.818, 0.855, 0.868], "by_temperature_w_per_m_k": {"100 K": 0.432, "150 K": 0.592, "200 K": 0.707, "250 K": 0.789, "300 K": 0.847, "400 K": 0.92, "500 K": 0.961, "600 K": 0.986}}, "dielectric_response": {"method": "Perturbation theory in r²SCAN+rVV10 by our DFT code, on a shifted 2×2×2 mesh, with the ions' part from the harmonic modes at Γ. One soft mode can dominate that part in a cell.", "known_error": "These weren't themselves checked against measurements. In 356 oxide cells both constants were a median 2% above those of a method in VASP, whose static constant erred by about 25% against measured oxides. That one was 1.6 to 1.8 times too high for five of nine films with much La or Zr, and only 0.4 to 0.6 of the four highest measured constants, those of Nb₂O₅, SrTa₂O₆, LaLuO₃ and a bismuth borate.", "electronic_dielectric_constant": 4.0, "static_dielectric_constant": 13.7, "mean_born_charges_e": {"Al": 2.92, "In": 3.36, "O": -2.06, "Sn": 4.09}}, "run_times": ["r²SCAN+rVV10 relaxation, perturbation theory with a field and Allen–Feldman sums in our DFT code (103 atoms): 627 s on 16 vCPUs (AMD EPYC)."]}